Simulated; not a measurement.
{"formula": "BaBiBO4", "space_group": "P2_1/m", "property": "band gap", "method": {"name": "HSE06, without phonons or spin–orbit coupling, but for the values that name the coupling", "program": "dft", "known_error": "In our tests on 56 compounds of Tl, Pb or Bi, HSE06 without spin–orbit coupling missed the measured gap by 0.5 eV on average, and was usually too wide."}, "notes": ["HSE06's band edges were sought on its k-mesh, at points where the ground state's bands lie at or near their edges, and where its own levels pointed to a narrower gap. So a place that symmetry doesn't fix is usually taken from those bands, and is only rough.", "The change that spin–orbit coupling makes to the gap is from HSE06 made self-consistent with it.", "In our tests on 16 gaps under 4 eV, HSE06 with the coupling was 0.2 eV narrower than measured on average, and it can be 1 eV narrower in an ionic crystal.", "Coordinates of k are in the reciprocal axes of the conventional cell."], "caution": "The crystal's structure or ground state is in some doubt; see the notes after the results.", "structure": {"cell": {"a": 5.831, "b": 5.291, "c": 7.359, "beta": 112.97}, "sites": [["Ba", "2e", 0.2058, 0.25, 0.4595], ["Bi", "2e", 0.2712, 0.25, 1.0064], ["B", "2e", 0.7541, 0.25, 0.7962], ["O", "2e", 0.9109, 0.25, 0.0194], ["O", "2e", 0.921, 0.25, 0.6873], ["O", "4f", 0.4053, 0.522, 0.2509]], "relaxed_in": "r²SCAN", "starting_structure": "a calculated one from the Alexandria database"}, "values": {"band_gap_eV": 3.76, "gap_type": "indirect", "valence_top_at": "near k = (0.5, 0.2, 0)", "conduction_bottom_at": "near k = (0.5, 0.35, −0.5)", "least_direct_gap_eV": 3.86, "least_direct_gap_at": "near k = (0.5, 0.33, −0.49)", "band_gap_with_spin_orbit_eV": 3.56, "least_direct_gap_with_spin_orbit_eV": 3.66}, "ground_state": {"method": "r²SCAN", "program": "dft", "energy_above_hull_meV_per_atom": 79, "band_gap_eV": 3.03, "band_gap_with_spin_orbit_eV": 2.83, "magnetic_order": "none"}, "notes_on_the_results": {"notes": ["The remaining notes are on the crystal's structure and ground state.", "The crystal lies 79 meV per atom above another structure of this formula, one from the Materials Project in space group Pnma."]}, "run_times": {"this_property": ["HSE06 single point with band energies, 2 runs (14 atoms, 24 k-points): 11 s (bands at 3 k-points) and 12 s (bands at 7 k-points) on 16 vCPUs (AMD EPYC).", "HSE06+SOC single point with band energies (14 atoms, 24 k-points, bands at 3 k-points): 63 s on 16 vCPUs (AMD EPYC).", "Together these used 23 vCPU-minutes."]}}